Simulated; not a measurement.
{"formula": "Ag2Zn2Cl7", "space_group": "C2/m", "property": "refractive index and optical absorption", "method": {"name": "r²SCAN+rVV10 by independent particles, moved to HSE06's gap, without excitons, local fields, phonons or spin–orbit coupling", "program": "dft", "known_error": "We have no test on magnets, and in our tests on 54 other crystals with direct gaps over 1.2 eV, it missed the refractive index measured below the gap by 3% on average."}, "notes": ["The onsets share the error of HSE06's gap. We have no test on such magnets, and in our tests on 44 magnetic insulators of 3d metals HSE06 missed the measured gap by 0.7 eV on average.", "The remaining notes are on the crystal's structure and ground state.", "r²SCAN+rVV10 can choose the wrong magnetic order, or give one to a crystal that really has none."], "caution": "Some of these results are doubtful; see the notes after them.", "structure": {"cell": {"a": 8.876, "b": 10.526, "c": 6.416, "beta": 108.5}, "sites": [["Ag", "4g", 0, 0.3057, 0], ["Zn", "4i", 0.223, 0, 0.4027], ["Cl", "2c", 0, 0, 0.5], ["Cl", "4i", 0.4151, 0, 0.7392], ["Cl", "8j", 0.2376, 0.1794, 0.224]], "relaxed_in": "r²SCAN+rVV10", "starting_structure": "a calculated one from the Alexandria database"}, "values": {"refractive_index_at_long_wavelengths": 2.88, "electronic_permittivity": 8.31, "refractive_index_at_589_nm": 1.54, "refractive_index_at_589_nm_by_polarisation": {"along b": 1.32, "at 54° from c": 1.61, "at 36° from a": 1.72}, "birefringence_at_long_wavelengths": 1.567, "birefringence_at_589_nm": 0.401, "abbe_number": null, "onset_of_direct_absorption_at_1_per_μm_eV": 0.62, "onset_above_band_gap_eV": 0.08, "onset_of_direct_absorption_at_10_per_μm_eV": 0.65, "direct_absorption_at_589_nm_per_μm": 7.3, "efficiency_of_an_ideal_solar_cell_0.5_μm_thick_by_direct_absorption_percent": 16.0}, "ground_state": {"method": "r²SCAN+rVV10", "program": "dft", "energy_above_hull_meV_per_atom": 94, "magnetic_order": "antiferromagnetic"}, "notes_on_the_results": {"notes": ["Every transition is moved up by 0.38 eV, which makes the least direct gap 0.62 eV, as in HSE06. The band gap in HSE06 is 0.55 eV, and without phonons nothing is absorbed between the two.", "The transition across r²SCAN+rVV10's least direct gap is weak: its Kane energy 2|p|²/m is 0.01 eV, as a mean over polarisations. No transition at that point up to 3.0 eV higher has a mean Kane energy of 1 eV. But absorption is strong just above that gap, so the transition across the least direct gap doesn't describe the edge.", "The polarisations' onsets lie close together: their spread, from where one reaches 1 per μm to where all do, is 0.04 eV.", "Up to 8 eV, the mean ε₂, smoothed by 0.1 eV, has peaks of 16 at 0.7 eV and 2.1 at 1.7 eV.", "Light of 589 nm lies above the direct gap, so the index there is the real part of a complex one, which we haven't tested and which can change fast with the wavelength. The mean index rises by 0.2084 from 656 to 486 nm, for an Abbe number of 2.6, which doesn't count, since the crystal absorbs at or near those wavelengths.", "Sunlight (AM1.5G) offers 65.0 mA/cm² above the band gap of 0.55 eV, of which a film 500 nm thick on a mirror, with no reflection at its front, absorbs 61.3 by direct transitions. With only the radiative loss of a perfect absorber with that gap, a film's efficiency would be 16.0%. That is as uncertain as the absorption near the edge.", "The shift exceeds the gap that it corrects, so the strength of the absorption near the edge is uncertain. Where that absorption is strong, the index is uncertain too, even at long wavelengths. In a magnet one shift for all transitions is crude, and those within an ion's own shell, which colour many such crystals, are missing.", "The remaining notes are on the crystal's structure and ground state.", "In r²SCAN+rVV10, a gap as narrow as this crystal's is often half the real one, or less."]}, "run_times": {"this_property": ["HSE06 single point with band energies, 2 runs (22 atoms, 12 k-points, spin-polarised): 70 s (bands at 5 k-points) and 3.0 min (bands at 9 k-points) on 16 vCPUs (Intel Xeon).", "PBEsol+U single point (22 atoms, 6 k-points, spin-polarised): 17 s on 4 vCPUs (Intel Xeon).", "HSE06 single point (22 atoms, 12 k-points, spin-polarised): 48 s on 16 vCPUs (Intel Xeon).", "r²SCAN+rVV10 single point with independent-particle optics (22 atoms, 162 k-points, 214 bands, k·p interpolation between the k-points, spin-polarised): 9.1 min on 16 vCPUs (Intel Xeon).", "r²SCAN+rVV10 single point with independent-particle optics (22 atoms, 162 k-points, 1 k-point for the optics, 28 empty bands, spin-polarised): 2.1 min on 16 vCPUs (Intel Xeon).", "Together these used 4.3 vCPU-hours."]}}